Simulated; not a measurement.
{"formula": "CrCu3Au12", "space_group": "P4/mmm", "property": "orbital make-up of the electronic states", "method": {"name": "r²SCAN, with Löwdin's projections of the states", "program": "our DFT code", "known_error": "In our tests on 61 crystals, our DFT code and VASP agreed within 0.05 eV on a centre and 1 point on a share nine times in ten, but another choice of orbitals often changes a share by 10 to 60% of itself, and typically moves a centre by 0.1 eV, or by 0.3 for an early metal's d and 0.7 for a metal's p."}, "notes": ["Our DFT code projects the states on free atoms' orbitals, made orthogonal by Löwdin's method, and our own script averages over energy, so counts and shares are approximate.", "A shell's centre is the mean energy of the middle 80% of its filled states, over all its element's atoms, and its marks are the means around their 10% and 90% points. Its count includes its share of the bonds, so a formally empty shell has one too.", "Energies are from the Fermi level, and states are counted down to −12 eV, or −17 for Cr 3d. A shell may have gaps between its marks, so its centre is a mean and needn't be a level. Weight in a distant band can pull a mark far out, and the centre too.", "Densities of states are of both spins, and are converged to about 5%, except beside narrow peaks and in dips. Those at the Fermi level are averaged over about 0.1 eV, so beside a steep edge they take in its tail.", "These states are calculated without spin–orbit coupling, which would split Au 5d.", "The remaining notes are on the crystal's structure and ground state.", "r²SCAN puts the magnetic metals Cr, Fe and Co too low in energy beside many of their compounds, so one that has been made can seem unstable, most of all where that element is among its competing phases.", "r²SCAN can give a metal moments that are too large, or that the real one lacks, and can choose the wrong order."], "caution": "Some of these results are doubtful; see the notes after them.", "structure": {"cell": {"a": 4.041, "c": 16.022}, "sites": [["Cr", "1a", 0, 0, 0], ["Cu", "1b", 0, 0, 0.5], ["Cu", "2g", 0, 0, 0.2533], ["Au", "1c", 0.5, 0.5, 0], ["Au", "1d", 0.5, 0.5, 0.5], ["Au", "2h", 0.5, 0.5, 0.2526], ["Au", "4i", 0, 0.5, 0.1286], ["Au", "4i", 0, 0.5, 0.3764]], "relaxed_in": "r²SCAN", "starting_structure": "a calculated one from the Alexandria database"}, "values": {"filled_shells": {"Cr 3d": {"electrons_per_atom": 5.0, "centre_eV": -1.47, "lower_mark_eV": -4.9, "upper_mark_eV": -0.5}, "Cu 3d": {"electrons_per_atom": 9.8, "centre_eV": -2.3, "lower_mark_eV": -4.0, "upper_mark_eV": -1.7}, "Au 5d": {"electrons_per_atom": 9.7, "centre_eV": -4.65, "lower_mark_eV": -6.6, "upper_mark_eV": -2.4}}, "states_at_the_fermi_level_per_eV_per_atom": 0.31, "mean_states_per_eV_per_atom_in_ranges_from_the_fermi_level": {"−1.5 to 0 eV": 0.44, "−0.3 to 0 eV": 0.3, "0 to 0.3 eV": 0.3, "0 to 1.5 eV": 0.29}, "shares_at_the_fermi_level_percent": {"Au 5d": 25, "Cr 3d": 9, "Cu 3d": 4, "the rest": 62}, "states_at_the_fermi_level_per_eV_per_atom_of_its_element": {"Cr 3d": 0.44, "Cu 3d": 0.073, "Au 5d": 0.1}}, "ground_state": {"method": "r²SCAN", "program": "our DFT code", "energy_above_hull_meV_per_atom": 23, "magnetic_order": "ferromagnetic", "kind_of_order_is_decided_in_this_method": false}, "notes_on_the_results": {"notes": ["Within 1.5 eV of the Fermi level the density of states, per eV and atom and averaged over about 0.1 eV, is highest (0.57) at −0.75 eV. Within 1.5 eV of the Fermi level it is lowest (0.26) at +0.95 eV.", "The rest of the states lies in shells that aren't named, such as most elements' outer s, or in no orbital, as between the atoms. At the Fermi level it is so large that the named shells are a poor description. Most metals' empty p shells aren't projected on, so their neighbours' counts and shares take in part of that weight.", "The remaining notes are on the crystal's structure and ground state.", "The magnetic order is undecided, since the lowest states are too close to rank with confidence."]}, "run_times": {"this_property": ["Our DFT code, r²SCAN single point with density of states, 2 runs (16 atoms, 1,024-point k-mesh for the density of states, spin-polarised): 60 s (243 k-points) and 85 s (676 k-points) on 16 vCPUs (AMD EPYC)."]}}